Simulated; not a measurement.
{"formula": "Pt4CuSn", "space_group": "C2/m", "property": "plasma frequency and Fermi velocity", "method": {"name": "r²SCAN", "program": "The DFT code and BoltzTraP2 26.3.1", "known_error": "In our tests on 28 metals, its plasma frequencies missed the measured ones by 13% in the median and were mostly too high, most of all in the magnets Fe and FeSn, at 1.7 and 2.6 times the measured."}, "notes": ["BoltzTraP2 interpolated the bands from 1686 irreducible k-points. The sums over the Fermi surface are at 300 K, without spin–orbit coupling. The plasma frequency is Drude's, unscreened. All electrons are taken to have one mean free path λ, which isn't calculated. Correlations that make electrons heavier are left out."], "structure": {"cell": {"a": 4.478, "b": 9.629, "c": 4.436, "beta": 102.16}, "sites": [["Pt", "4g", 0, 0.3383, 0], ["Pt", "4h", 0, 0.1567, 0.5], ["Cu", "2a", 0, 0, 0], ["Sn", "2d", 0, 0.5, 0.5]], "relaxed_in": "r²SCAN", "starting_structure": "a calculated one from the Alexandria database"}, "values": {"plasma_frequency_eV": 5.87, "rms_fermi_velocity_1e5_m_per_s": 7.12, "resistivity_times_mean_free_path_1e-16_ohm_m2": 10.6, "lowest_plasma_frequency_eV": 5.61, "highest_plasma_frequency_eV": 6.05, "resistivity_times_mean_free_path_along_best_axis_1e-16_ohm_m2": 9.64, "resistivity_times_mean_free_path_along_worst_axis_1e-16_ohm_m2": 11.6}, "ground_state": {"method": "r²SCAN", "program": "dft", "energy_above_hull_meV_per_atom": 90, "magnetic_order": "none"}, "notes_on_the_results": {"notes": ["The plasma frequency is 6.05 eV at 18° from [10−1], 5.94 along b and 5.61 at 18° from [101], with a root mean square of 5.87. On their own k-mesh, these sums have 0.41 states per eV and atom at the Fermi level.", "The resistivity times λ is 9.64 × 10⁻¹⁶ Ω m² at 6° from a, 10.7 along b and 11.6 at 6° from the normal to the ab plane, with a harmonic mean of 10.6."]}, "run_times": {"this_property": ["r²SCAN single point with band energies, 6 runs (6 atoms, 480 k-points): from 8 s (bands at 256 k-points) to 26 s (bands at 843 k-points) on 16 vCPUs, summing to 85 s.", "BoltzTraP2, band interpolation and Boltzmann transport, 3 runs (6 atoms, 5 bands): from 10 s (256 irreducible k-points) to 19 s (1,686 irreducible k-points) on 4 vCPUs (AMD EPYC), summing to 41 s.", "Together these used 25 vCPU-minutes."]}}